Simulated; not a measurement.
{"property": "core-level binding energies and their shifts (XPS)", "surface": "bare Cu(111)", "species": "What this step leaves on the surface.", "step": "Dissociative adsorption, on bare Cu(111): Ti(NMe₂)₄ dissociates at its bond to NMe₂", "equation": "Ti(NMe₂)₄ → Ti(NMe₂)₃* + NMe₂*", "notation": "A star marks what is bound to the surface. NMe₂ is dimethylamido.", "molecules": ["Ti(NMe₂)₄, tetrakis(dimethylamido)titanium (TDMAT)"], "structure_from": "r²SCAN+rVV10 in our DFT code relaxed it, after a search with a learned potential. In that functional the step's energy is -1.33 eV, where a negative one is downhill. That doesn't show that the step occurs, and the product may have lower forms.", "series": ["Core levels after a step on several surfaces: Ti(NMe₂)₄ dissociates at its bond to NMe₂, changing the surface", "Core levels after a step on bare Cu(111): M(NMe₂)₄ dissociates at its bond to NMe₂, changing the central atom M", "Core levels after a step on bare Cu(111): TiL₄ dissociates at its bond to L, changing the ligand L", "Core levels after a step on bare Cu(111): Ti(NMe₂)₄ loses one NMe₂ after another, the first as it arrives from the gas, changing the number of ligands already lost"], "slab": "The slab was cut from the bulk crystal, with 4 atomic layers. The lowest 2 are held at the bulk's places. Here its cell has 64 Cu, Ti, 8 C, 4 N and 24 H in all, on 0.88 nm², which makes 1.14 of the added species per nm².", "definition": "A binding energy is the energy that takes one electron out of that atom's core shell, with the other electrons relaxed and the nuclei held, as in the main line of an X-ray photoelectron spectrum (XPS). It counts from the Fermi level. For a shift from a gas, the clean face's work function is added. A shift is this line less the other, so that a positive one is a higher binding energy. Its initial-state part is the change in the depth of the shell's Kohn–Sham level without a hole, and its final-state part is the rest, which is negative where the hole is better screened. Satellites, multiplets and vibrations are left out.", "method": "Plane-wave PAW DFT in VASP 6.6.1, in r²SCAN, RPBE and PBEsol, all on that one structure, with a cutoff of 450 eV, real-space projectors, Gaussian smearing of 0.15 eV, a shifted 4×4 mesh, and the Coulomb kernel cut off across the vacuum. The PAW files are Cu, Ti_sv, C, N_GW and H. Each energy is the difference of two self-consistent total energies, with and without the hole (ΔSCF). The hole is spherical and has no spin, and the rest of the core is frozen. The runs have no spin. The electron goes to the Fermi level. Our own classical correction, for a charge and its mirror image with the calculated dipole, takes out the repulsion of the hole's periodic images. Charges are Bader's, from critic2, and count the hole's own. They're only a rough guide to a shift, since a hole makes its atom's basin swell, and the border between two atoms of one element moves easily. So a species' gain of Bader electrons overstates what the hole draws from the slab, most of all where its atom is bonded to the surface. A bond here is a distance within about 0.4 Å of the sum of two covalent radii.", "scale": "The calculation gives only differences, so each functional is made to match one measured line of each element, which no shift depends on: Ti 2p3/2 at 453.8 eV from the Fermi level in titanium (as given by the X-Ray Data Booklet); N 1s at 405.52 eV in NH3 gas (as given by Jana and Herbert, 2023); C 1s at 290.84 eV in CH4 gas (as given by Wang and Chong, 2025); Cu 2p3/2 at 932.7 eV from the Fermi level in copper (as given by the X-Ray Data Booklet).", "known_errors": "Our lab check was on faces of metals, clean and with atoms or small molecules. r²SCAN missed 19 measured shifts of the substrate's own top atoms by 0.07 eV on average, or 20% of their mean size (RPBE by 0.06 eV and PBEsol by 0.06 eV), and by 0.1 at most, and had the right sign in 15 of the 15 of 0.2 eV or more. It missed 34 binding energies by 0.20 eV on average, or 0.05% (RPBE by 0.26 eV and PBEsol by 0.27 eV), and by 0.7 at most. In a change of those from one species or surface to another it missed by 0.29 eV, or 23% of the changes' mean size. That met our own marks. It had no case like this one, with such a species on this sort of substrate, so these values' errors may be larger. A transition metal's own line in a compound is less sure: r²SCAN missed 6 measured shifts of Ti, Cr, Fe and Co between gases by 0.45 eV on average, or 18% (HSE06 by 0.30 eV). The scale of Ti is set in a metallic crystal, and carries over to other materials less well. On such scales r²SCAN's binding energies of gases were off from measurements by -0.1 to +0.1 eV for Sn, -1.2 to -0.3 eV for Ti, -1.1 to -0.3 eV for Cr, +0.3 to +0.4 eV for Fe and +0.2 to +0.9 eV for Co (at most 0.3%), and no other element was tested. A distance between such a line and another element's has that error too, and shifts between like compounds should be surer. On the molecules by which we chose the PAW files, r²SCAN's shifts differed on average from those of all-electron PySCF, whose whole core relaxes, by 0.09 eV for Ti (3%; 3 molecules; 0.10 eV in the final-state part alone), 0.04 eV for N (1%; 8 molecules; 0.02 eV in the final-state part alone), 0.05 eV for C (1%; 10 molecules; 0.03 eV in the final-state part alone) and 0.09 eV for Cu (16%; 3 molecules; 0.10 eV in the final-state part alone). In tests on Al, Cu or Ru, a line moved by 0.02 eV on average and 0.07 at most with the holes twice as far apart, at the same coverage (6 holes, in PBEsol); by 0.01 eV on average and 0.02 at most with a finer k-mesh (6 holes, in PBEsol); by 0.04 eV on average and 0.14 at most with a cutoff of 600 eV and exact projectors (6 holes, in r²SCAN). At the top of a tall species the holes' distance moved one by 0.11 eV. No thicker slab of a metal was tested. No shift of a surface species from a free molecule was checked against measurements, and such a one also has the error of the face's vacuum level. The lines are for this coverage, and include the field of the species in the other cells. In three PBEsol tests outside metals, a quarter of the coverage moved a line by 0.14 to 0.37 eV, or 14 to 27% of the species' change to the vacuum level. A line also depends on its structure: bonds 0.02 Å shorter moved one molecule's Hf 4f by 0.22 eV.", "substrate": {"about": "Its own lines are of a hole in a supercell of 64 atoms of the bulk crystal, at the slab's calculated lattice. The scales' crystals have lattices of their own, so even a pure metal's line can differ a little from the one that sets its scale.", "binding_energy_eV": {"Cu 2p3/2": {"r²SCAN": 932.8, "RPBE": 932.81, "PBEsol": 932.81}}, "clean_face's_work_function_eV": {"r²SCAN": 4.85, "RPBE": 4.61, "PBEsol": 4.92}, "work_function_with_the_species_in_r²SCAN_eV": 3.28}, "lines": [{"line": "Ti 2p3/2", "atom": "Ti1", "which_is": "Ti in C6H18N3Ti, bonded to 3 N, and to 3 Cu of the surface", "atoms_like_it_with_itself": 1, "bond_lengths_ang": {"N": [1.9, 1.9, 1.9], "surface Cu": [2.7, 3.07, 3.3]}, "height_over_the_clean_face's_outermost_heavy_atom_ang": 2.6, "doubt": "So cases with and without spin compare poorly.", "binding_energy_eV": {"RPBE": 455.19, "PBEsol": 455.11}, "shifts": [{"from": "free Ti(NMe2)4's Ti bonded to 4 N", "eV": {"RPBE": -0.6, "PBEsol": -0.28}, "initial-state_part_in_r²SCAN_eV": 2.05, "final-state_part_in_r²SCAN_eV": -2.48}], "in_r²SCAN": {"bader_charge_without_and_with_the_hole_e": [1.88, 1.5], "species'_gain_of_bader_electrons_with_the_hole": 1.05, "correction_for_the_hole's_images_already_included_eV": 0.0}}, {"line": "N 1s", "atom": "N2", "which_is": "N in C2H6N, bonded to 2 C, and to 2 Cu of the surface", "atoms_like_it_with_itself": 1, "bond_lengths_ang": {"C": [1.46, 1.46], "surface Cu": [2.01, 2.02]}, "height_over_the_clean_face's_outermost_heavy_atom_ang": 1.7, "binding_energy_eV": {"r²SCAN": 397.73, "RPBE": 397.8, "PBEsol": 397.95}, "shifts": [{"from": "free Ti(NMe2)4's N bonded to 2 C and Ti", "eV": {"r²SCAN": -0.25, "RPBE": -0.36, "PBEsol": -0.12}, "initial-state_part_in_r²SCAN_eV": 2.12, "final-state_part_in_r²SCAN_eV": -2.37}], "in_r²SCAN": {"bader_charge_without_and_with_the_hole_e": [-1.13, -1.15], "species'_gain_of_bader_electrons_with_the_hole": 0.64, "correction_for_the_hole's_images_already_included_eV": -0.01}}, {"line": "C 1s", "atom": "C3", "which_is": "C in C2H6N, bonded to 3 H and N", "atoms_like_it_with_itself": 2, "bond_lengths_ang": {"H": [1.1, 1.1, 1.1], "N": [1.46]}, "height_over_the_clean_face's_outermost_heavy_atom_ang": 2.6, "binding_energy_eV": {"r²SCAN": 285.14, "RPBE": 285.14, "PBEsol": 285.09}, "shifts": [{"from": "free Ti(NMe2)4's C bonded to 3 H and N (the mean of 8 such atoms, at 290.83 eV in r²SCAN, which lie from 290.77 to 290.88)", "eV": {"r²SCAN": -0.83, "RPBE": -1.0, "PBEsol": -0.79}, "initial-state_part_in_r²SCAN_eV": 1.4, "final-state_part_in_r²SCAN_eV": -2.23}], "in_r²SCAN": {"bader_charge_without_and_with_the_hole_e": [0.36, -0.75], "species'_gain_of_bader_electrons_with_the_hole": 0.57, "correction_for_the_hole's_images_already_included_eV": -0.02}}, {"line": "N 1s", "atom": "N4", "which_is": "N in C6H18N3Ti, bonded to 2 C and Ti", "atoms_like_it_with_itself": 3, "bond_lengths_ang": {"C": [1.44, 1.45], "Ti": [1.9]}, "height_over_the_clean_face's_outermost_heavy_atom_ang": 3.2, "binding_energy_eV": {"r²SCAN": 398.06, "RPBE": 398.08, "PBEsol": 398.2}, "shifts": [{"from": "free Ti(NMe2)4's N bonded to 2 C and Ti", "eV": {"r²SCAN": 0.08, "RPBE": -0.07, "PBEsol": 0.12}, "initial-state_part_in_r²SCAN_eV": 1.98, "final-state_part_in_r²SCAN_eV": -1.9}], "in_r²SCAN": {"bader_charge_without_and_with_the_hole_e": [-1.24, -1.19], "species'_gain_of_bader_electrons_with_the_hole": 0.67, "correction_for_the_hole's_images_already_included_eV": -0.04}}, {"line": "C 1s", "atom": "C5", "which_is": "C in C6H18N3Ti, bonded to 3 H and N", "atoms_like_it_with_itself": 6, "bond_lengths_ang": {"H": [1.1, 1.1, 1.1], "N": [1.45]}, "height_over_the_clean_face's_outermost_heavy_atom_ang": 3.2, "binding_energy_eV": {"r²SCAN": 285.53, "RPBE": 285.53, "PBEsol": 285.45}, "shifts": [{"from": "free Ti(NMe2)4's C bonded to 3 H and N (the mean of 8 such atoms, at 290.83 eV in r²SCAN, which lie from 290.77 to 290.88)", "eV": {"r²SCAN": -0.44, "RPBE": -0.61}, "initial-state_part_in_r²SCAN_eV": 1.56, "final-state_part_in_r²SCAN_eV": -2.0}], "in_r²SCAN": {"bader_charge_without_and_with_the_hole_e": [0.34, -0.77], "species'_gain_of_bader_electrons_with_the_hole": 0.59, "range_of_the_like_atoms'_initial-state_shifts_from_this_one_eV": [-0.02, 0.08], "correction_for_the_hole's_images_already_included_eV": -0.05}}, {"line": "Cu 2p3/2", "atom": "Cu6", "which_is": "surface Cu bonded to 9 Cu, and to Ti of the species", "atoms_like_it_with_itself": 3, "bond_lengths_ang": {"Cu": "2.45 to 2.56", "species Ti": [3.07]}, "height_over_the_clean_face's_outermost_heavy_atom_ang": 0.0, "binding_energy_eV": {"r²SCAN": 932.64, "RPBE": 932.65, "PBEsol": 932.64}, "shifts": [{"from": "the substrate's own line", "eV": {"r²SCAN": -0.16, "RPBE": -0.16, "PBEsol": -0.17}, "initial-state_part_in_r²SCAN_eV": -0.18, "final-state_part_in_r²SCAN_eV": 0.02}], "in_r²SCAN": {"bader_charge_without_and_with_the_hole_e": [-0.11, 0.37], "range_of_the_like_atoms'_initial-state_shifts_from_this_one_eV": [-0.15, 0.28], "correction_for_the_hole's_images_already_included_eV": 0.0}}, {"line": "Cu 2p3/2", "atom": "Cu7", "which_is": "surface Cu bonded to 9 Cu, and to N of the species", "atoms_like_it_with_itself": 2, "bond_lengths_ang": {"Cu": "2.52 to 2.63", "species N": [2.02]}, "height_over_the_clean_face's_outermost_heavy_atom_ang": 0.2, "binding_energy_eV": {"r²SCAN": 932.45, "RPBE": 932.47, "PBEsol": 932.47}, "shifts": [{"from": "the substrate's own line", "eV": {"r²SCAN": -0.36, "RPBE": -0.34, "PBEsol": -0.34}, "initial-state_part_in_r²SCAN_eV": -0.22, "final-state_part_in_r²SCAN_eV": -0.14}], "in_r²SCAN": {"bader_charge_without_and_with_the_hole_e": [0.18, 0.67], "correction_for_the_hole's_images_already_included_eV": 0.0}}], "agreement_of_the_functionals": {"shifts_whose_sign_they_agree_on": 6, "shifts_whose_sign_they_disagree_on": 0, "other_shifts_within_0.1_eV_of_zero_in_one_or_more": 1, "their_mean_span": "0.17 eV, or 46% of the shifts' mean size"}, "clean_face's_top_atoms'_binding_energies_in_r²SCAN_eV": ["Cu bonded to 9 Cu, 0.0 Å deep: 932.48", "Cu bonded to 12 Cu, 2.0 Å deep: 932.77"], "structure": {"about": "In Å, with z along the outward normal. The atoms with lines are numbered, and the rest of the species and the slab's nearest atoms follow.", "cell_ang": [[10.07, 0.0, 0.0], [-5.035, 8.721, 0.0], [0.0, 0.0, 22.0]], "atoms": ["Ti1 0.00 0.00 0.00", "N2 -4.69 -2.86 -0.86", "C3 -4.60 -4.01 0.03", "N4 0.25 -1.76 0.65", "C5 -2.02 1.97 0.65", "Cu6 -0.94 1.41 -2.56", "Cu7 -5.99 -2.91 -2.41", "C -4.70 -1.69 0.00", "H -5.48 -4.07 0.70", "H -4.53 -4.96 -0.51", "H -3.70 -3.93 0.67", "H -4.79 -0.75 -0.56", "H -3.78 -1.63 0.60", "H -5.55 -1.73 0.70", "C -2.18 0.07 2.09", "N -1.52 0.64 0.94", "H -1.85 -0.95 2.27", "H -1.96 0.66 2.99", "H -3.27 0.07 1.97", "H -1.44 2.44 -0.15", "H -1.96 2.61 1.54", "H -3.06 1.95 0.31", "C 1.41 -2.43 1.19", "C -0.86 -2.68 0.51", "H 2.21 -1.72 1.39", "H 1.79 -3.19 0.49", "H 1.16 -2.94 2.13", "H -1.73 -2.19 0.06", "H -0.60 -3.53 -0.14", "H -1.16 -3.09 1.49", "C 1.33 2.01 1.81", "N 1.42 1.00 0.78", "C 2.80 0.64 0.54", "H 0.30 2.36 1.93", "H 1.67 1.60 2.78", "H 1.97 2.86 1.58", "H 2.87 -0.18 -0.18", "H 3.37 1.48 0.11", "H 3.30 0.33 1.47", "Cu -3.46 -2.89 -2.46", "Cu -4.73 -0.65 -2.67", "Cu 0.30 3.55 -2.65", "Cu -2.18 -0.71 -2.57", "Cu 0.30 -0.74 -2.58", "Cu -7.26 -0.73 -2.62", "Cu 1.55 1.42 -2.55", "Cu -8.50 -2.92 -2.59", "Cu -3.46 1.47 -2.60", "Cu -0.95 -0.02 -4.65", "Cu -2.19 2.16 -4.63", "Cu 0.31 2.15 -4.64", "Cu -7.25 -5.10 -2.61", "Cu -5.98 5.80 -2.60", "Cu -7.22 -2.21 -4.59", "Cu -4.73 -2.20 -4.59", "Cu -5.98 -4.35 -4.61", "Cu -6.00 1.47 -2.61", "Cu -4.73 3.63 -2.59", "Cu -7.24 3.62 -2.61", "Cu -3.45 -0.01 -4.64", "Cu -8.51 -0.02 -4.64"]}, "run_times": ["the ground state of a slab in VASP, in PBEsol and then RPBE and then r²SCAN (101 atoms): 2,622 s on 16 vCPUs (AMD EPYC).", "a core hole of a slab in VASP, in PBEsol and then RPBE and then r²SCAN, 7 runs (101 atoms): 2,765 to 3,827 s each on 16 vCPUs (AMD EPYC, Intel Xeon)."]}